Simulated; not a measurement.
{"series": "Responses to fields and strains: Al0.75Sc0.25N with 4 X on cation sites and 4 O on anion sites, in a cell of 48 formula units, stress-free", "what_changes": "the element X", "about": "These values are gathered from the members' own records, and the series may have further members that aren't given here. A pair of members is compared in the methods that have both. The methods disagree on it if two put it in opposite orders, each by more than any stated margin, and it's otherwise too close to tell if one is within that margin. Signs are counted likewise. A percentage is null where the mean size is within the margin. Agreement between methods doesn't show that they're right.", "quantities": [{"quantity": "the wurtzite phase's static permittivity along c", "methods_and_checks": ["DFT, for one domain at 0 K, from structures that the learned potential PET-MAD proposed. Each functional has its own relaxations. Against measurements, the static permittivity of stress-free cells in r²SCAN+rVV10 had errors of −35 to +15% (9 values) in AlN and its alloys."], "members": [{"member": "Zn", "r²SCAN+rVV10": 12.61, "r²SCAN": 12.63, "PBEsol": 13.47, "LDA": 13.24, "HSE06": 12.55}, {"member": "Be", "r²SCAN+rVV10": 12.03, "r²SCAN": 12.0, "PBEsol": 12.93, "LDA": 12.78, "HSE06": 11.87}], "agreement": {"margin": 0.05, "all methods": {"on_each_member's_sign": {"agree": 2, "disagree": 0}, "on_each_pair's_order": {"agree": 1, "disagree": 0}}, "r²SCAN against r²SCAN+rVV10": {"on_each_member's_sign": {"agree": 2, "disagree": 0}, "on_each_pair's_order": {"agree": 1, "disagree": 0}, "mean_difference": -0.005, "mean_absolute_difference_as_percent_of_the_mean_size": 0.2, "mean_absolute_difference_in_changes_between_members_as_percent_of_their_mean_size": 8.6}, "PBEsol against r²SCAN+rVV10": {"on_each_member's_sign": {"agree": 2, "disagree": 0}, "on_each_pair's_order": {"agree": 1, "disagree": 0}, "mean_difference": 0.88, "mean_absolute_difference_as_percent_of_the_mean_size": 7.1, "mean_absolute_difference_in_changes_between_members_as_percent_of_their_mean_size": 6.9}, "LDA against r²SCAN+rVV10": {"on_each_member's_sign": {"agree": 2, "disagree": 0}, "on_each_pair's_order": {"agree": 1, "disagree": 0}, "mean_difference": 0.69, "mean_absolute_difference_as_percent_of_the_mean_size": 5.6, "mean_absolute_difference_in_changes_between_members_as_percent_of_their_mean_size": 20.7}, "HSE06 against r²SCAN+rVV10": {"on_each_member's_sign": {"agree": 2, "disagree": 0}, "on_each_pair's_order": {"agree": 1, "disagree": 0}, "mean_difference": -0.11, "mean_absolute_difference_as_percent_of_the_mean_size": 0.9, "mean_absolute_difference_in_changes_between_members_as_percent_of_their_mean_size": 17.2}}}, {"quantity": "the wurtzite phase's e33, in C/m²", "methods_and_checks": ["DFT, for one domain at 0 K, from structures that the learned potential PET-MAD proposed. Each functional has its own relaxations. Against measurements, the constants e of stress-free cells in r²SCAN+rVV10 had errors of −13 to +24% (14 values) in AlN and its alloys."], "members": [{"member": "Zn", "r²SCAN+rVV10": 2.34, "r²SCAN": 2.26, "PBEsol": 2.44, "LDA": 2.59, "HSE06": 2.35}, {"member": "Be", "r²SCAN+rVV10": 2.35, "r²SCAN": 2.26, "PBEsol": 2.51, "LDA": 2.68, "HSE06": 2.35}], "agreement": {"margin": 0.015, "all methods": {"on_each_member's_sign": {"agree": 2, "disagree": 0}, "on_each_pair's_order": {"agree": 0, "disagree": 0, "too_close_to_tell": 1}}, "r²SCAN against r²SCAN+rVV10": {"on_each_member's_sign": {"agree": 2, "disagree": 0}, "on_each_pair's_order": {"agree": 0, "disagree": 0, "too_close_to_tell": 1}, "mean_difference": -0.085, "mean_absolute_difference_as_percent_of_the_mean_size": 3.6, "mean_absolute_difference_in_changes_between_members_as_percent_of_their_mean_size": null}, "PBEsol against r²SCAN+rVV10": {"on_each_member's_sign": {"agree": 2, "disagree": 0}, "on_each_pair's_order": {"agree": 0, "disagree": 0, "too_close_to_tell": 1}, "mean_difference": 0.13, "mean_absolute_difference_as_percent_of_the_mean_size": 5.5, "mean_absolute_difference_in_changes_between_members_as_percent_of_their_mean_size": null}, "LDA against r²SCAN+rVV10": {"on_each_member's_sign": {"agree": 2, "disagree": 0}, "on_each_pair's_order": {"agree": 0, "disagree": 0, "too_close_to_tell": 1}, "mean_difference": 0.29, "mean_absolute_difference_as_percent_of_the_mean_size": 12.4, "mean_absolute_difference_in_changes_between_members_as_percent_of_their_mean_size": null}, "HSE06 against r²SCAN+rVV10": {"on_each_member's_sign": {"agree": 2, "disagree": 0}, "on_each_pair's_order": {"agree": 0, "disagree": 0, "too_close_to_tell": 1}, "mean_difference": 0.005, "mean_absolute_difference_as_percent_of_the_mean_size": 0.2, "mean_absolute_difference_in_changes_between_members_as_percent_of_their_mean_size": null}}}, {"quantity": "the wurtzite phase's d33 with its plane clamped, in pm/V", "methods_and_checks": ["DFT, for one domain at 0 K, from structures that the learned potential PET-MAD proposed. Each functional has its own relaxations. Against measurements, the constants d of stress-free cells in r²SCAN+rVV10 had errors of −22 to +28% (9 values) in AlN and its alloys."], "members": [{"member": "Zn", "r²SCAN+rVV10": 10.03, "r²SCAN": 9.59, "PBEsol": 11.56, "LDA": 11.9, "HSE06": 10.21}, {"member": "Be", "r²SCAN+rVV10": 10.14, "r²SCAN": 9.6, "PBEsol": 12.18, "LDA": 12.86, "HSE06": 10.15}], "agreement": {"margin": 0.05, "all methods": {"on_each_member's_sign": {"agree": 2, "disagree": 0}, "on_each_pair's_order": {"agree": 0, "disagree": 1}}, "r²SCAN against r²SCAN+rVV10": {"on_each_member's_sign": {"agree": 2, "disagree": 0}, "on_each_pair's_order": {"agree": 0, "disagree": 0, "too_close_to_tell": 1}, "mean_difference": -0.49, "mean_absolute_difference_as_percent_of_the_mean_size": 4.9, "mean_absolute_difference_in_changes_between_members_as_percent_of_their_mean_size": 90.9}, "PBEsol against r²SCAN+rVV10": {"on_each_member's_sign": {"agree": 2, "disagree": 0}, "on_each_pair's_order": {"agree": 1, "disagree": 0}, "mean_difference": 1.79, "mean_absolute_difference_as_percent_of_the_mean_size": 17.7, "mean_absolute_difference_in_changes_between_members_as_percent_of_their_mean_size": 463.6}, "LDA against r²SCAN+rVV10": {"on_each_member's_sign": {"agree": 2, "disagree": 0}, "on_each_pair's_order": {"agree": 1, "disagree": 0}, "mean_difference": 2.29, "mean_absolute_difference_as_percent_of_the_mean_size": 22.8, "mean_absolute_difference_in_changes_between_members_as_percent_of_their_mean_size": 772.7}, "HSE06 against r²SCAN+rVV10": {"on_each_member's_sign": {"agree": 2, "disagree": 0}, "on_each_pair's_order": {"agree": 0, "disagree": 1}, "mean_difference": 0.095, "mean_absolute_difference_as_percent_of_the_mean_size": 0.9, "mean_absolute_difference_in_changes_between_members_as_percent_of_their_mean_size": 154.5}}}, {"quantity": "the wurtzite phase's thickness coupling kt², in %", "methods_and_checks": ["DFT, for one domain at 0 K, from structures that the learned potential PET-MAD proposed. Each functional has its own relaxations. Against measurements, the coupling of stress-free cells in r²SCAN+rVV10 had errors of −4 to +94% (7 values) in AlN and its alloys."], "members": [{"member": "Zn", "r²SCAN+rVV10": 17.4, "r²SCAN": 16.2, "PBEsol": 19.2, "LDA": 20.8, "HSE06": 17.8}, {"member": "Be", "r²SCAN+rVV10": 18.3, "r²SCAN": 17.0, "PBEsol": 21.1, "LDA": 23.3, "HSE06": 18.5}], "agreement": {"margin": 0.15, "all methods": {"on_each_member's_sign": {"agree": 2, "disagree": 0}, "on_each_pair's_order": {"agree": 1, "disagree": 0}}, "r²SCAN against r²SCAN+rVV10": {"on_each_member's_sign": {"agree": 2, "disagree": 0}, "on_each_pair's_order": {"agree": 1, "disagree": 0}, "mean_difference": -1.25, "mean_absolute_difference_as_percent_of_the_mean_size": 7.0, "mean_absolute_difference_in_changes_between_members_as_percent_of_their_mean_size": 11.1}, "PBEsol against r²SCAN+rVV10": {"on_each_member's_sign": {"agree": 2, "disagree": 0}, "on_each_pair's_order": {"agree": 1, "disagree": 0}, "mean_difference": 2.3, "mean_absolute_difference_as_percent_of_the_mean_size": 12.9, "mean_absolute_difference_in_changes_between_members_as_percent_of_their_mean_size": 111.1}, "LDA against r²SCAN+rVV10": {"on_each_member's_sign": {"agree": 2, "disagree": 0}, "on_each_pair's_order": {"agree": 1, "disagree": 0}, "mean_difference": 4.2, "mean_absolute_difference_as_percent_of_the_mean_size": 23.5, "mean_absolute_difference_in_changes_between_members_as_percent_of_their_mean_size": 177.8}, "HSE06 against r²SCAN+rVV10": {"on_each_member's_sign": {"agree": 2, "disagree": 0}, "on_each_pair's_order": {"agree": 1, "disagree": 0}, "mean_difference": 0.3, "mean_absolute_difference_as_percent_of_the_mean_size": 1.7, "mean_absolute_difference_in_changes_between_members_as_percent_of_their_mean_size": 22.2}}}, {"quantity": "the wurtzite phase's C33, in GPa", "methods_and_checks": ["DFT, for one domain at 0 K, from structures that the learned potential PET-MAD proposed. Each functional has its own relaxations. Against measurements, the stiffness of stress-free cells in r²SCAN+rVV10 had errors of −16 to +14% (19 values) in AlN and its alloys."], "members": [{"member": "Zn", "r²SCAN+rVV10": 234.0, "r²SCAN": 235.0, "PBEsol": 211.0, "LDA": 217.0, "HSE06": 231.0}, {"member": "Be", "r²SCAN+rVV10": 232.0, "r²SCAN": 235.0, "PBEsol": 206.0, "LDA": 208.0, "HSE06": 231.0}], "agreement": {"margin": 1.5, "all methods": {"on_each_member's_sign": {"agree": 2, "disagree": 0}, "on_each_pair's_order": {"agree": 0, "disagree": 0, "too_close_to_tell": 1}}, "r²SCAN against r²SCAN+rVV10": {"on_each_member's_sign": {"agree": 2, "disagree": 0}, "on_each_pair's_order": {"agree": 0, "disagree": 0, "too_close_to_tell": 1}, "mean_difference": 2.0, "mean_absolute_difference_as_percent_of_the_mean_size": 0.9, "mean_absolute_difference_in_changes_between_members_as_percent_of_their_mean_size": 100.0}, "PBEsol against r²SCAN+rVV10": {"on_each_member's_sign": {"agree": 2, "disagree": 0}, "on_each_pair's_order": {"agree": 1, "disagree": 0}, "mean_difference": -24.5, "mean_absolute_difference_as_percent_of_the_mean_size": 10.5, "mean_absolute_difference_in_changes_between_members_as_percent_of_their_mean_size": 150.0}, "LDA against r²SCAN+rVV10": {"on_each_member's_sign": {"agree": 2, "disagree": 0}, "on_each_pair's_order": {"agree": 1, "disagree": 0}, "mean_difference": -20.5, "mean_absolute_difference_as_percent_of_the_mean_size": 8.8, "mean_absolute_difference_in_changes_between_members_as_percent_of_their_mean_size": 350.0}, "HSE06 against r²SCAN+rVV10": {"on_each_member's_sign": {"agree": 2, "disagree": 0}, "on_each_pair's_order": {"agree": 0, "disagree": 0, "too_close_to_tell": 1}, "mean_difference": -2.0, "mean_absolute_difference_as_percent_of_the_mean_size": 0.9, "mean_absolute_difference_in_changes_between_members_as_percent_of_their_mean_size": 100.0}}}]}